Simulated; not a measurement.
{"formula": "CdIn2S4", "space_group": "Fd-3m", "property": "an insulator's gap by self-consistent GW, the same whatever the starting functional", "method": {"name": "QSGW, starting from the crystal as relaxed in r²SCAN", "program": "VASP 6.6.1; our DFT code", "as_run": ["QSGW, by VASP on top of our DFT code's G₀W₀, on the structure that r²SCAN relaxed in our DFT code, without spin–orbit coupling or phonons. Starting from HSE06, the levels and orbitals are iterated in both G and the screening."], "by_quantity": ["band gap, least direct gap: QSGW"], "in_general": "Quasiparticle self-consistent GW iterates the levels and orbitals until they reproduce themselves, so it doesn't depend on the starting functional. Its screening lacks the attraction between electrons and holes and is too weak, so its gaps were 0.55 eV wider than measured ones on average over 154 crystals (Großmann and colleagues, 2025). Spin–orbit coupling and phonons, which both narrow gaps, are left out. Our DFT code calculates the first step and VASP the further cycles. Our own scripts extrapolate the first step in plane waves and k-points, add the cycles' change, corrected for their coarse mesh, and interpolate onto denser bands.", "caveats": ["It is calculated as a normal spinel, with all the Cd on the tetrahedral sites. Real samples can be partly inverted."]}, "notes": ["QSGW, by VASP on top of our DFT code's G₀W₀, on the structure that r²SCAN relaxed in our DFT code, without spin–orbit coupling or phonons. Starting from HSE06, the levels and orbitals are iterated in both G and the screening.", "Spin–orbit coupling on In can narrow the gap by tenths of an eV or more where its p or d states form a band edge, above all a degenerate one."], "values": {"band_gap_by_QSGW_in_eV": 2.77, "least_direct_gap_by_QSGW_in_eV": 2.91}, "structure": {"origin_choice": 2, "cell": {"a": 10.918}, "sites": [["Cd", "8a", 0.125, 0.125, 0.125], ["In", "16d", 0.5, 0.5, 0.5], ["S", "32e", 0.2595, 0.2595, 0.2595]], "relaxed_in": "r²SCAN", "starting_structure": "a measured one from the Crystallography Open Database"}, "notes_on_the_results": {"notes": ["Band gap by QSGW: 2.77 eV, indirect, from a point near k = (0.6, 0.6, 0) to Γ. The least direct gap is 2.91 eV, at Γ. Here k is in the reciprocal axes of the conventional cell.", "Between the two edge states HSE06 gives a gap of 2.22 eV, one step of GW from it gives 2.61 and QSGW gives 2.77."], "on_the_method": {"caveats": ["The numerical error is about ±0.14 eV, its largest part from interpolating between the mesh's k-points."], "uncertainty_of_the_calculation": {"band gap": "0.14 eV"}}}, "run_times": {"this_calculation": ["Our DFT code, G₀W₀@HSE06 quasiparticle energies with their ground state, 2 runs (14 atoms, 809 bands, 100 eV screening cutoff): 30 min (2×2×2 k-mesh) and 78 min (16 k-points) on 4 vCPUs (Intel Xeon).", "Our DFT code, G₀W₀@r²SCAN quasiparticle energies with their ground state, 3 runs (14 atoms, 1 k-point): from 14 s (809 bands, 100 eV screening cutoff) to 5.1 min (1,652 bands, 165 eV screening cutoff) on 4 vCPUs (AMD EPYC), summing to 6.3 min.", "Our DFT code, G₀W₀@r²SCAN quasiparticle energies with their ground state (14 atoms, 1 k-point, 3,184 bands, 260 eV screening cutoff): 2.4 min on 16 vCPUs (AMD EPYC).", "Our DFT code, r²SCAN single point with band energies (14 atoms, 3×3×3 k-mesh, bands at 1 k-point): 5 s on 4 vCPUs (Intel Xeon)."]}}